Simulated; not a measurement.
{"formula": "MgS", "space_group": "F-43m", "property": "relaxed structure and ground state", "method": {"name": "BLYP", "program": "dft", "in_general": "The crystal is relaxed with density functional theory in a plane-wave PAW code, using BLYP, a GGA functional, with spin. DFT starts from a learned potential's guess (PET-MAD or PET-OMat) where that lies near the starting structure, and from the starting structure too where the guess goes far. A few collinear magnetic orders are tried wherever a moment survives, and the relaxation keeps the starting symmetry unless such an order lowers it. All this is at 0 K, for perfectly ordered crystals, without zero-point energy, spin–orbit coupling, a Hubbard U or long-range dispersion forces."}, "values": {"volume_Å3_per_atom": 23.71, "density_g_per_cm3": 1.97, "formation_energy_eV_per_atom": -1.637, "band_gap_eV": 3.36, "least_direct_gap_eV": 3.36, "magnetic_order": "none"}, "structure": {"cell": {"a": 5.746}, "sites": [["Mg", "4a", 0, 0, 0], ["S", "4c", 0.25, 0.25, 0.25]], "relaxed_in": "BLYP", "starting_structure": "a calculated one from the Open Quantum Materials Database", "before_relaxation": {"space_group": "F-43m", "cell": {"a": 5.68}, "sites": [["Mg", "4a", 0, 0, 0], ["S", "4c", 0.25, 0.25, 0.25]]}}, "notes_on_the_results": {"notes": ["Relaxed MgS: space group F-43m, 2 atoms in the primitive cell, 23.71 Å³ per atom, 1.97 g/cm³", "Neighbours: Mg has 4 S at 2.49 Å [MgS₄ tetrahedron]. S has 4 Mg at 2.49 Å.", "Formation energy: −1.637 eV per atom, from hcp Mg (space group P6_3/mmc) and orthorhombic S₈ (space group Fddd).", "Magnetism: no moments survive from a start with parallel spins.", "Band gap (BLYP): 3.36 eV, direct, at Γ."]}, "run_times": {"this_calculation": ["BLYP single point, 2 runs (2 atoms): 3 s (6×6×6 k-mesh, spin-polarised) and 3 s (9×9×9 k-mesh) on 4 vCPUs (AMD EPYC).", "BLYP relaxation (2 atoms, 6×6×6 k-mesh, 5 steps): 3 s on 4 vCPUs (AMD EPYC).", "BLYP single point with band energies, 4 runs (2 atoms, 6×6×6 k-mesh): from 2 s to 3 s (both of those: bands at 11 k-points) on 4 vCPUs (AMD EPYC), summing to 11 s.", "Together these used 80 vCPU-seconds."]}}